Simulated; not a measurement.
{"formula": "Cd4TeSe3", "space_group": "R3m", "property": "phonon spectrum", "method": {"name": "harmonic phonons by finite displacements in r²SCAN+rVV10", "program": "The DFT code for the forces and phonopy 4.13 for the dynamical matrices, with our own scripts for the force constants, their interpolation and the sums", "known_error": "In our tests of r²SCAN on insulators without moments, the highest optical frequency at Γ, without any longitudinal shift, was typically 1.3% from the measured one (91 crystals) and the entropy at 298 K 1.2% (62), with nine in ten within about 6 and 4%, but one soft polar mode was 30% too low. Those tests had phonopy's usual interpolation, and not this one, which hasn't been tested against measurement. It's least sure for the softest sound waves, which it can make too stiff or too soft, and so for the displacements, above all in layers, chains or molecules."}, "notes": ["The force constants are from frozen waves at 4 distinct wavevectors, on a superlattice that is at least 8 Å across. One 10.5 Å across wasn't run, since it might have passed our limits on one calculation's memory, time or number of runs.", "The LO–TO splitting is from Born charges and ε∞ found by perturbation theory with r²SCAN.", "The optical frequencies at Γ are without the shift of the longitudinal modes.", "On a superlattice under 10 Å across the displacements may be off by 5% or more, since it has few of the long waves on which they rest.", "The sums over the modes are given whether or not the crystal survives to each temperature, and leave out anharmonicity and thermal expansion.", "An instability between the calculated wavevectors could be missed, as could a weak one to a uniform strain.", "The Debye temperature is that of a Debye spectrum with the same mean frequency, and can lie far from the usual one, which rests on the sound waves.", "Wavevectors q are in the reciprocal axes of the conventional cell.", "The values leave out spin–orbit coupling.", "The remaining notes are on the crystal's structure and ground state.", "The ground state's two gaps alone don't show whether spin–orbit coupling has inverted the bands.", "With spin–orbit coupling a gap in r²SCAN+rVV10 is usually too narrow, unless the bands are inverted, so it needn't be nearer the real one than the gap without."], "caution": "The crystal's structure or ground state is in some doubt; see the notes after the results.", "structure": {"cell": {"a": 4.388, "c": 42.991}, "sites": [["Cd", "3a", 0, 0, 0], ["Cd", "3a", 0, 0, 0.2419], ["Cd", "3a", 0, 0, 0.4943], ["Cd", "3a", 0, 0, 0.747], ["Te", "3a", 0, 0, 0.3074], ["Se", "3a", 0, 0, 0.0612], ["Se", "3a", 0, 0, 0.5559], ["Se", "3a", 0, 0, 0.8085]], "relaxed_in": "r²SCAN+rVV10", "starting_structure": "a calculated one from the Alexandria database"}, "values": {"has_imaginary_modes": false, "highest_frequency_cm-1": 201, "optical_frequencies_at_gamma_cm-1": [23, 23, 27, 27, 31, 31, 78, 83, 120, 153, 153, 154, 162, 162, 165, 165, 168, 168, 175, 191, 197], "highest_longitudinal_frequency_at_gamma_cm-1": 201, "frequencies_at_zone_boundary_cm-1": {"q = (0, 0, 3/2)": [15, 15, 16, 16, 27, 27, 31, 31, 41, 44, 106, 111, 153, 153, 162, 162, 163, 165, 165, 168, 168, 191, 197, 201], "q = (0, 1/2, 1)": [24, 30, 35, 37, 40, 41, 53, 53, 112, 116, 121, 137, 152, 159, 160, 169, 171, 172, 172, 176, 177, 179, 183, 188], "q = (1/2, 0, 1/2)": [25, 36, 39, 40, 41, 42, 46, 49, 111, 117, 127, 130, 152, 159, 160, 169, 172, 172, 172, 176, 178, 180, 183, 187]}, "dispersion_cm-1": {"(ζ, 0, 0)": {"ζ = 0": [0, 0, 0, 23, 23, 27, 27, 31, 31, 78, 83, 120, 153, 154, 155, 162, 165, 165, 168, 168, 175, 191, 195, 197], "ζ = 3/8*": [25, 34, 34, 38, 40, 42, 44, 59, 99, 113, 119, 127, 149, 159, 160, 168, 171, 171, 174, 175, 179, 180, 185, 188], "ζ = 3/4*": [21, 24, 28, 31, 36, 40, 54, 60, 84, 86, 103, 118, 150, 156, 160, 166, 168, 170, 172, 173, 179, 185, 187, 192], "ζ = 9/8*": [16, 19, 21, 31, 34, 35, 39, 45, 47, 63, 100, 113, 153, 154, 158, 163, 166, 167, 169, 170, 175, 189, 193, 197], "ζ = 3/2": [24, 30, 35, 37, 40, 41, 53, 53, 112, 116, 121, 137, 152, 159, 160, 169, 171, 172, 172, 176, 177, 179, 183, 188]}, "(ζ, ζ, 0)": {"ζ = 0": [0, 0, 0, 23, 23, 27, 27, 31, 31, 78, 83, 120, 153, 154, 155, 162, 165, 165, 168, 168, 175, 191, 195, 197], "ζ = 1/6*": [25, 33, 33, 42, 48, 48, 50, 60, 78, 99, 102, 121, 148, 159, 159, 169, 170, 171, 173, 174, 179, 181, 187, 189], "ζ = 1/4*": [29, 31, 35, 48, 52, 63, 65, 66, 100, 113, 116, 124, 147, 156, 165, 167, 169, 171, 175, 178, 179, 181, 182, 187], "ζ = 1/3*": [30, 33, 39, 41, 58, 72, 73, 74, 112, 115, 117, 118, 148, 152, 164, 164, 167, 169, 177, 179, 180, 183, 183, 187], "ζ = 1/2": [24, 30, 35, 37, 40, 41, 53, 53, 112, 116, 121, 137, 152, 159, 160, 169, 171, 172, 172, 176, 177, 179, 183, 188]}, "(0, 0, ζ)": {"ζ = 0": [0, 0, 0, 23, 23, 27, 27, 31, 31, 78, 83, 120, 153, 153, 162, 162, 162, 165, 165, 168, 168, 191, 197, 201], "ζ = 3/8*": [4, 4, 11, 22, 22, 27, 27, 31, 31, 72, 89, 119, 153, 153, 162, 162, 162, 165, 165, 168, 168, 191, 197, 201], "ζ = 3/4*": [8, 8, 21, 21, 22, 27, 27, 31, 31, 63, 96, 117, 153, 153, 162, 162, 163, 165, 165, 168, 168, 191, 197, 201], "ζ = 9/8*": [12, 12, 18, 18, 27, 27, 31, 31, 32, 53, 102, 114, 153, 153, 162, 162, 163, 165, 165, 168, 168, 191, 197, 201], "ζ = 3/2": [15, 15, 16, 16, 27, 27, 31, 31, 41, 44, 106, 111, 153, 153, 162, 162, 163, 165, 165, 168, 168, 191, 197, 201]}}, "density_of_states": {"bin_width_cm-1": 20, "percent_of_modes": [1, 16, 13, 5, 3, 9, 4, 9, 29, 12, 0]}, "mean_frequency_cm-1": 117, "mean_frequency_by_element_cm-1": {"Cd": 99, "Te": 112, "Se": 144}, "debye_temperature_of_the_mean_frequency_K": 225, "widest_gap_cm-1": 10, "branch_groups": [{"branches": 12, "range_cm-1": [0, 137], "kinetic_energy_percent": {"Cd": 69, "Se": 20, "Te": 11}}, {"branches": 12, "range_cm-1": [147, 201], "kinetic_energy_percent": {"Se": 55, "Cd": 31, "Te": 14}}], "zero_point_energy_meV_per_atom": 21.8, "vibrational_free_energy_meV_per_atom": {"50 K": 20, "100 K": 12, "200 K": -17, "298 K": -58, "600 K": -227, "1000 K": -510}, "vibrational_entropy_J_per_K_mol_atoms": {"50 K": 9.3, "100 K": 20.1, "200 K": 35.0, "298 K": 44.4, "600 K": 61.6, "1000 K": 74.3}, "isochoric_heat_capacity_J_per_K_mol_atoms": {"50 K": 11.6, "100 K": 19.2, "200 K": 23.2, "298 K": 24.1, "600 K": 24.7, "1000 K": 24.9}, "isochoric_specific_heat_at_298_K_J_per_g_K": 0.237, "mean_on_site_force_constant_N_per_m": {"Cd": 86, "Te": 119, "Se": 110}, "rms_displacement_along_one_axis_at_298_K_Å": {"Cd": 0.159, "Te": 0.152, "Se": 0.136}, "rms_displacement_along_one_axis_at_0_K_Å": {"Cd": 0.049, "Te": 0.045, "Se": 0.047}, "rms_displacement_by_axis_at_298_K_Å": {"Cd": {"c": 0.162, "perpendicular to c": 0.157}, "Te": {"c": 0.145, "perpendicular to c": 0.155}, "Se": {"c": 0.143, "perpendicular to c": 0.133}}}, "ground_state": {"method": "r²SCAN+rVV10", "program": "dft", "energy_above_hull_meV_per_atom": 14, "magnetic_order": "none"}, "notes_on_the_results": {"notes": ["For the interpolation, each force constant, apart from the dipoles' part, which is summed by Ewald's method, is shared among its pair's periodic images, with weights that fall as the seventh power of their distance, and the shares are then adjusted to meet Born and Huang's conditions of rotational invariance and zero stress. That leaves the modes at the superlattice's own wavevectors as they were calculated.", "The zone's boundary is listed only where a wave doubles the cell. The softest mode there has 56% of its kinetic energy on Cd, 24% on Se and 20% on Te, and moves the atoms mostly perpendicular to c.", "The dispersion's lines are in the reciprocal axes of the conventional cell, and run from Γ up to the wave that doubles the primitive cell. A point with * is interpolated, which is least sure for the lowest branches, and can make a real mode imaginary, or an imaginary one real. At ζ = 0 the longitudinal modes have their shift for that direction. On a superlattice under 10 Å across, a low mode with * can be off by half or more, as one was in our test of HfVGe.", "The remaining notes are on the crystal's structure and ground state.", "Another structure of this formula, one from the Materials Project in space group Pmm2, lies 6 meV per atom below the crystal.", "In r²SCAN+rVV10, a gap as narrow as this crystal's is often half the real one, or less."]}, "run_times": {"this_property": ["r²SCAN+rVV10 single point (8 atoms, 392 k-points): 34 s on 4 vCPUs (AMD EPYC).", "r²SCAN+rVV10 single point, 56 runs: from 24 s (8 atoms, 392 k-points) to 1.9 min (16 atoms, 196 k-points) on 16 vCPUs (AMD EPYC), summing to 49 min.", "r²SCAN DFPT permittivity and Born charges with their ground state (8 atoms, 196 k-points, further k-points of its own for the field's response): 56 s on 16 vCPUs (AMD EPYC).", "phonopy, phonon spectrum and thermal properties from given force constants (8 atoms): 2 s on 4 vCPUs (AMD EPYC).", "phonopy, phonon spectrum and thermal properties from given force constants (8 atoms): 6 s on 1 vCPU (Intel Xeon).", "phonopy, phonon density of states from given force constants (8 atoms): 2 s on 1 vCPU (Intel Xeon).", "phonopy, phonon dispersion from given force constants (8 atoms): 1 s on 1 vCPU (Intel Xeon).", "Together these used 13 vCPU-hours."]}}